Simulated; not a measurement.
{"material": "A free film of polar orthorhombic (Pca2₁) Hf0.5Zr0.5O2 with (010) faces, 6 layers of cations thick, at +3% biaxial strain, bare", "series": ["A free film of polar orthorhombic (Pca2₁) Hf0.5Zr0.5O2 with (010) faces, 6 layers of cations thick, bare. What changes is the strain.", "A free film of a compound in the phase polar orthorhombic (Pca2₁) with (010) faces, 6 layers of cations thick, at +3% biaxial strain, bare. What changes is the compound.", "A free film of Hf0.5Zr0.5O2 with faces that come from the fluorite cube's {100}, 6 layers of cations thick, at +3% biaxial strain, bare. What changes is the phase and its face."], "method": "Plane-wave PAW DFT in VASP 6.6.1, with static nuclei and a 600 eV cutoff, on a neutral periodic film of Zr6Hf6O24 with 14 Å of vacuum and a dipole correction. It was cut from the crystal's r²SCAN+rVV10 structure (indexed on a cell of 5.248, 5.039 and 5.061 Å at 90.0°, 90.2° and 90.0°), with a face of 5.213 × 5.406 Å at 90.2°. Hf and Zr fill alternate planes, which cross the film. Energies are on a 2×2 k-mesh that is shifted off Γ. Levels are on a 2×2 one with Γ, which can miss a band's edge, and so are HSE06's energies, as differences from r²SCAN+rVV10's. One-shot HSE06 is HSE06's energy and levels on r²SCAN+rVV10's orbitals, without self-consistency. There is no vibrational energy, substrate or electrode. The learned potential PET-MAD, with an electrostatic term of ours, relaxed 199 arrangements of a face on 1 cut between the layers of cations, with the inside held, and then 22 whole films. It also relaxed 52 starts made from the forms that like films take at another thickness or strain, in a smaller cell or in a like compound, or from its own with Hf and Zr exchanged. With steps from PET-MAD, r²SCAN+rVV10 relaxed 4 structures, and this is the lowest that keeps the phase. The others ended +0.12, -0.62 and -0.76 eV from it. No larger cell was searched, and no other phase unless this film or a like one fell into it. Every atom was free, with no symmetry. The other functionals' values are single points on that structure and on its crystal's. By our own marks, a film keeps its phase if at most a twentieth of its middle layers' bonds break, as few are new, and as vectors they lie within 0.35 Å of the crystal's on average. A bond that moves by over 1.2 Å counts as broken.", "known_errors": ["r²SCAN+rVV10's bare surface energies, as means over Wulff shapes, against 17 measured on oxides, nearly all by calorimetry on powders: 28% off on average (our mark is 25%), and 7 are too large in size; the changes between them are 79% off (mark 50%), and 37 of 49 go the right way. This missed our marks. The measurements disagree too: monoclinic ZrO2 has 3.45 J/m² by its heat of solution (Radha et al., 2009), and 1.93 by that of adsorbing water (Drazin and Castro, 2015).", "r²SCAN+rVV10's shifts of the outer atoms, against 18 from diffraction on TiO2, Al2O3, MgO and ZnO: 64% off on average (our mark is 40%), and 12 are too large in size; 16 of 18 have the right sign. This missed our marks.", "The crystals' ionisation energies in HSE06, one-shot or self-consistent, against 9 from photoemission on oxides and GaN: 7% off on average (our mark is 10%), and 3 are too large in size; the changes between them are 71% off (mark 50%), and 24 of 27 go the right way. This missed our marks.", "A search with twice the effort, from another seed, found a lower form, by over 0.02 J/m², in 0 of 40 bare films that keep their phase. The largest gain was 0.00 J/m², or 0% of their mean surface energy.", "The records give the forms so found, but a film with no such start may have missed as much.", "In PBEsol, Quantum ESPRESSO's energies for each area differ from VASP's by 1.1% on average, in 82 of our bare films.", "On average over the 306 of our bare Hf0.5Zr0.5O2 films that had both, one-shot HSE06 differs from self-consistent HSE06 by 0.2% in the energy for each area, +0.05 eV (+0.6%) in the ionisation energy and +0.13 eV (+2.4%) in the gap."], "doubts": ["Some of these results are doubtful; see the notes after them."], "thickness_at_the_crystal's_density_nm": 1.48, "r²SCAN+rVV10_phase": "Of the 40 bonds that its middle has as cut, it has broken 0, and it has made 0 new. As vectors they lie 0.11 Å from the crystal's. The coordination there is 6.7. So it keeps its phase. It is only metastable, as another film that was found lies 0.76 eV a cell (63 meV per cation) lower in r²SCAN+rVV10, at the same lattice. Of the 40 bonds that that one's middle has as cut, it has broken 18, and it has made 6 new. As vectors they lie 0.98 Å from the crystal's. The coordination there is 5.8. So it has left its phase, as it was cut. Of the compound's crystals that we calculated, each turned and strained to fit, the nearest to its middle is tetragonal (P4₂/nmc), with the atoms a root-mean-square 0.48 Å off, and the next is non-polar orthorhombic (Pbcn), at 0.59 Å. That is no close fit.", "energies": {"about": "The film's energy over that of its crystal under the same strain, for the area of its two faces, so it's their mean.", "surface_energy_J_per_m2": {"r²SCAN+rVV10": 2.034, "r²SCAN": 1.811, "PBEsol": 1.644, "LDA": 1.842, "one-shot HSE06": 1.695, "HSE06": 1.691, "spread_as_percent_of_the_main_value": 19}, "the_compound's_usual_phase": "monoclinic (P2₁/c)", "the_film's_energy_over_that_phase's_crystal_meV_per_cation": {"r²SCAN+rVV10": 704.4, "r²SCAN": 641.5, "PBEsol": 609.9, "LDA": 695.5, "one-shot HSE06": 629.3, "HSE06": 628.5}, "its_own_crystal's_part_of_that_meV_per_cation": {"r²SCAN+rVV10": 108.3, "r²SCAN": 110.7, "PBEsol": 127.9, "LDA": 155.4, "one-shot HSE06": 132.5, "HSE06": 132.9}}, "r²SCAN+rVV10_stress": {"about": "The film's stress beyond its crystal's, as the mean of its two faces. It's positive where a face would shrink, and x is along the cell's first axis.", "surface_stress_N_per_m": {"xx": -2.54, "yy": 1.69, "xy": 0.02}, "the_crystal's_own_GPa": {"xx": 11.06, "yy": 9.24, "xy": -0.03}}, "r²SCAN+rVV10_polarisation": {"cations'_mean_shift_against_the_anions_along_x_y_and_the_normal_A": {"in_the_crystal": [-0.252, 0.016, 0.0], "in_the_film's_middle": [-0.288, 0.011, 0.0]}, "about_that_shift": "The film's is the crystal's, plus the mean change in each middle cation's offset from the centre of the 8 anions that are its nearest in the unstrained crystal.", "that_shift_in_the_middle_along_the_crystal's_as_percent_of_it": 114}, "levels_eV": {"the_top's_vacuum_over_the_bottom's": {"r²SCAN+rVV10": 0.0, "r²SCAN": 0.0, "PBEsol": 0.0, "LDA": 0.0, "HSE06": 0.0}, "about_the_edges": "Against the vacuum beside each face. The film's own edges are its last filled and first empty levels, wherever in the film they lie. The crystal's edges are those of the bulk, placed by the mean potential at the middle layers' cations, so they leave out surface states and confinement.", "the_film's_own_edges": {"r²SCAN+rVV10": {"top": {"ionisation_energy": 7.42, "electron_affinity": 3.44}, "bottom": {"ionisation_energy": 7.42, "electron_affinity": 3.44}, "gap": 3.98}, "one-shot HSE06": {"top": {"ionisation_energy": 8.16, "electron_affinity": 2.98}, "bottom": {"ionisation_energy": 8.15, "electron_affinity": 2.98}, "gap": 5.17}, "HSE06": {"top": {"ionisation_energy": 8.13, "electron_affinity": 3.07}, "bottom": {"ionisation_energy": 8.13, "electron_affinity": 3.07}, "gap": 5.06}}, "the_crystal's_edges": {"r²SCAN+rVV10": {"top": {"ionisation_energy": 7.93, "electron_affinity": 3.48}, "bottom": {"ionisation_energy": 7.93, "electron_affinity": 3.48}, "gap": 4.44}, "one-shot HSE06": {"top": {"ionisation_energy": 8.68, "electron_affinity": 2.99}, "bottom": {"ionisation_energy": 8.68, "electron_affinity": 2.99}, "gap": 5.69}, "HSE06": {"top": {"ionisation_energy": 8.69, "electron_affinity": 3.1}, "bottom": {"ionisation_energy": 8.69, "electron_affinity": 3.1}, "gap": 5.58}}}, "r²SCAN+rVV10_structure": {"about": "Coordinations are Hoppe's effective ones, with their weighted bond lengths. An anion's charge is Bader's, with its hydrogens'. A face's anions are those down to 1.2 Å under its outer layer of cations.", "space_group_within_0.05_A": "Pc", "its_cut_leaves_two_like_faces": true, "the_crystal": {"coordination": 6.5, "bond_A": 2.15, "bader_charge_e": 2.67, "anions": ["4 O on 3 cations at 2.12 Å, -1.33 e", "4 O on 4 cations at 2.22 Å, -1.35 e"]}, "layers_of_cations_from_the_top": {"coordination": [5.1, 6.8, 6.7, 6.7, 6.8, 5.1], "bond_A": [2.079, 2.159, 2.162, 2.162, 2.159, 2.079], "bader_charge_e": [2.57, 2.66, 2.68, 2.68, 2.66, 2.57]}, "spacings_between_them_A": [2.183, 2.655, 2.257, 2.655, 2.183], "their_changes_from_the_crystal's_percent": [-5.1, 0.6, -1.9, 0.6, -5.1], "each_face's_anions_and_any_foreign_ones_inside": {"top": ["2 O on 2 cations at 1.98 Å, -1.21 e", "2 O on 4 cations at 2.26 Å, -1.38 e"], "bottom": ["2 O on 2 cations at 1.98 Å, -1.21 e", "2 O on 4 cations at 2.26 Å, -1.38 e"]}, "cell_A": [[5.213, 0.0, 0.0], [-0.019, 5.405, 0.0], [0.0, 0.0, 28.0]], "fractional_positions": {"O": "0.4110 0.8094 0.7495; 0.9120 0.6617 0.7491; 0.9787 0.2221 0.6859; 0.4735 0.2686 0.6856; 0.9912 0.7490 0.6628; 0.4877 0.7413 0.6627; 0.6049 0.1214 0.6013; 0.1091 0.3607 0.6007; 0.1182 0.8649 0.5741; 0.6138 0.6166 0.5735; 0.9885 0.2249 0.5076; 0.4847 0.2639 0.5075; 0.4847 0.7639 0.4925; 0.9885 0.7249 0.4925; 0.6137 0.1165 0.4265; 0.1180 0.3647 0.4259; 0.1090 0.8605 0.3993; 0.6047 0.6211 0.3987; 0.4875 0.2409 0.3373; 0.9910 0.2486 0.3372; 0.4733 0.7681 0.3144; 0.9785 0.7216 0.3142; 0.9116 0.1609 0.2510; 0.4108 0.3086 0.2505", "Zr": "0.7231 0.9174 0.7149; 0.7341 0.4462 0.6350; 0.7436 0.9541 0.5404; 0.7436 0.4540 0.4596; 0.7339 0.9458 0.3650; 0.7228 0.4168 0.2851", "Hf": "0.2216 0.5617 0.7113; 0.2357 0.0419 0.6353; 0.2439 0.5353 0.5402; 0.2438 0.0352 0.4598; 0.2355 0.5415 0.3647; 0.2213 0.0611 0.2887"}}, "notes_on_the_results": {"doubts": ["Any faces with which it leaves its phase are passed over, so its faces needn't be those that it has at other thicknesses.", "No barrier towards the lower film was calculated, so this one may only rest on a shoulder on the way there."]}, "run_times": ["a crystal's r²SCAN+rVV10 relaxation in VASP, with steps from PET-MAD, 6 runs (12 to 24 atoms): 246 to 776 s each on 16 vCPUs (AMD EPYC, Intel Xeon).", "a search of the faces with the learned potential PET-MAD, 2 runs (36 atoms): 131 to 207 s each on 16 vCPUs (AMD EPYC).", "a film's r²SCAN+rVV10 relaxation in VASP, with steps from PET-MAD, 4 runs (36 atoms): 522 to 914 s each on 16 vCPUs (AMD EPYC, Intel Xeon).", "relaxations with the learned potential PET-MAD, 7 runs (36 atoms): 32 to 86 s each on 8 vCPUs (AMD EPYC, Intel Xeon).", "a film's single points in VASP, in r²SCAN+rVV10, r²SCAN, PBEsol and the LDA, with Bader's charges by critic2 (36 atoms): 878 s on 16 vCPUs (AMD EPYC).", "a film's one-shot HSE06 single point in VASP, after one in r²SCAN+rVV10 (36 atoms): 335 s on 16 vCPUs (AMD EPYC).", "a film's HSE06 single point in VASP, after one in r²SCAN+rVV10 (36 atoms): 1,645 s on 32 vCPUs (AMD EPYC).", "a crystal's single points in VASP, in r²SCAN+rVV10, r²SCAN, PBEsol and the LDA, with Bader's charges by critic2, 2 runs (12 atoms): 144 to 218 s each on 8 vCPUs (AMD EPYC).", "a crystal's one-shot HSE06 single point in VASP, after one in r²SCAN+rVV10, 4 runs (12 atoms): 96 to 210 s each on 8 vCPUs (AMD EPYC).", "a crystal's HSE06 single point in VASP, after one in r²SCAN+rVV10, 2 runs (12 atoms): 890 to 960 s each on 16 vCPUs (AMD EPYC).", "a crystal's single points in VASP, in r²SCAN+rVV10, r²SCAN, PBEsol and the LDA, with Bader's charges by critic2, 2 runs (12 atoms): 169 to 322 s each on 16 vCPUs (AMD EPYC).", "a crystal's HSE06 single point in VASP, after one in r²SCAN+rVV10, 2 runs (12 atoms): 929 to 1,161 s each on 32 vCPUs (AMD EPYC)."]}